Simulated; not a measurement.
{"formula": "Sr3CoNb2O9", "space_group": "C2/m", "property": "magnetic ground state among collinear orders", "method": {"name": "r²SCAN+U (U = 2.3 eV on Co)", "program": "dft", "known_error": "On oxides and halides with a U in our tests, it told rightly whether a magnet has a net moment or is an antiferromagnet in 158 of 184, missed measured ordered moments by 0.3 μB on average, and gave an order to 10 of 11 that really have none. Its competing phases and elements may have used any of our builds. Put on one zero, their energies agreed within 0.13 meV per atom in nine of ten, but about one magnetic run in fifty ended in another state."}, "notes": ["The moments are spins alone, and a site's is that within a sphere whose radius is about 0.4 of its atom's shortest bond.", "A label such as O4 counts that element's sites, in the structure's order.", "In our tests on oxides, the gap in r²SCAN with a U missed measured ones by 0.5 eV on average, and was about as often too wide as too narrow.", "The nearest spins form triangles, whose three spins can't all be opposed. So a non-collinear order, which this search leaves out, may be lower.", "With a U, an order of the d orbitals can distort a crystal far more than it really does."], "caution": "Some of these results are doubtful; see the notes after them.", "values": {"magnetic_order": "antiferromagnetic", "kind_of_order_is_decided_in_this_method": true, "net_moment_μB_per_formula_unit": 0.0, "site_moments_μB": {"Co": [2.61, -2.61], "O4": [0.04, -0.04], "O3": [0.03, -0.03]}, "list_of_orders": [{"order": "the ground state's order (spins opposed in 2/3 of the Co–Co pairs at 5.67 Å and none at 6.97 Å)", "energy_meV_per_magnetic_atom": -1.4}, {"order": "spins opposed in 2/3 of the Co–Co pairs at 5.67 Å and all at 6.97 Å", "energy_meV_per_magnetic_atom": -1.2}, {"order": "spins opposed in none of the Co–Co pairs at 5.67 Å and all at 6.97 Å", "energy_meV_per_magnetic_atom": -0.8}, {"order": "parallel spins", "energy_meV_per_magnetic_atom": 0}]}, "structure": {"cell": {"a": 9.822, "b": 5.665, "c": 6.966, "beta": 90.09}, "sites": [["Sr", "2a", 0, 0, 0], ["Sr", "4i", 0.3358, 0, 0.3347], ["Co", "2c", 0, 0, 0.5], ["Nb", "4i", 0.3326, 0, 0.8207], ["O", "2b", 0, 0.5, 0], ["O", "4e", 0.25, 0.25, 0], ["O", "4i", 0.1679, 0, 0.6758], ["O", "8j", 0.0854, 0.2553, 0.328]], "relaxed_in": "r²SCAN+U (U = 2.3 eV on Co)", "starting_structure": "a calculated one from the Alexandria database"}, "ground_state": {"method": "r²SCAN+U", "program": "dft", "energy_above_hull_meV_per_atom": 0}, "notes_on_the_results": {"notes": ["By their coarse meshes of k-points, the list's energies can be several meV off.", "The crystal's structure is within 0.1 Å of space group P-3m1.", "The crystal's relaxation began in space group P-3m1 with 15 atoms in the primitive cell, and didn't keep that symmetry.", "Spins are opposed in 2/3 of the Co–Co pairs at 5.67 Å and in none at 6.97 Å. The spins form alternating (110) layers, 4.9 Å apart.", "This is the lowest state found from seven collinear starts. The list's distances and energies, per Co, are from rougher runs with fewer k-points, on the structure relaxed from parallel spins. With the full k-points, and relaxed only where that promised a gain, this state lies 1.4 meV per Co below parallel spins. Relaxing this order promised next to no gain, so its structure is the one to which the parallel start relaxed. The list leaves out the state without moments, which lies at +2162.", "The electrons with a U may settle in several states, and this is the lowest that a search found in this cell. The orbitals with a U have less symmetry than the starting structure, and the atoms were free to follow."]}}